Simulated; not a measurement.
{"formula": "Mg2SbN", "space_group": "P6_3/mmc", "property": "electric field gradients and quadrupole couplings", "method": {"name": "r²SCAN", "program": "dft", "known_error": "In our tests on 74 crystals, 83 quadrupole couplings of various elements lay typically 10% from the measured ones, and within 25% four times in five, though small ones can be far off."}, "notes": ["The gradients are for atoms at rest. Vzz is the tensor's principal value of largest size. A coupling is the size of eQVzz/h, for the isotope's tabulated quadrupole moment Q (Stone, IAEA, INDC(NDS)-0833, 2021).", "Spin–orbit coupling is left out, which can move the gradients at and beside Sb. In our tests it moved some heavy elements' by next to nothing, and Bi's in Bi₂Se₃ by over half."], "caution": "Some of these results are doubtful; see the notes after them.", "structure": {"cell": {"a": 3.248, "c": 14.603}, "sites": [["Mg", "4f", "1/3", "2/3", 0.5692], ["Sb", "2c", "1/3", "2/3", 0.25], ["N", "2a", 0, 0, 0]], "relaxed_in": "r²SCAN", "starting_structure": "a calculated one, made by putting other elements into a structure from the Materials Project or the Crystallography Open Database and relaxing it with the learned potential PET-OMat"}, "values": {"sites": {"Mg": {"Vzz_1e21_V_per_m2": 1.76, "asymmetry": 0.0, "isotope": "25Mg", "quadrupole_coupling_size_MHz": 8.49, "highest_NQR_line_MHz": 2.55}, "Sb": {"Vzz_1e21_V_per_m2": -52.4, "asymmetry": 0.0, "Vzz_axis": "along c", "isotope": "121Sb", "quadrupole_coupling_size_MHz": 688, "highest_NQR_line_MHz": 207}, "N": {"Vzz_1e21_V_per_m2": 2.17, "asymmetry": 0.0, "isotope": "14N", "quadrupole_coupling_size_MHz": 1.07, "highest_NQR_line_MHz": 0.806}}}, "ground_state": {"method": "r²SCAN", "program": "dft", "energy_above_hull_meV_per_atom": 33, "magnetic_order": "none"}, "notes_on_the_results": {"notes": ["By Löwdin's projections, Sb's p orbital along the axis of Vzz holds 1.72 electrons, and the two across it 1.01 each on average. These counts move charge from anions to cations, so they compare only between sites with like neighbours, and to about 0.03 electron. In our tests such counts followed large changes of a gradient, but not always those of about 10%.", "At Mg and N, a coarser mesh of k-points may change the gradient by up to a quarter, or by 0.04 × 10²¹ V/m² where it is small."]}, "run_times": {"this_property": ["r²SCAN single point with electric field gradients (8 atoms, 3,750 k-points): 9 s on 16 vCPUs (AMD EPYC).", "r²SCAN single point with electric field gradients (8 atoms, 2,000 k-points): 16 s on 4 vCPUs (AMD EPYC).", "r²SCAN single point (8 atoms, 900 k-points): 9 s on 4 vCPUs (AMD EPYC).", "Together these used 4.1 vCPU-minutes."]}}